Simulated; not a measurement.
{"formula": "CsCeTiS4", "space_group": "P2_1/m", "property": "refractive index and optical absorption", "method": {"name": "r²SCAN+rVV10 by independent particles, moved to HSE06's gap, without excitons, local fields, phonons or spin–orbit coupling", "program": "dft", "known_error": "We have no test on magnets, and in our tests on 54 other crystals with direct gaps over 1.2 eV, it missed the refractive index measured below the gap by 3% on average."}, "notes": ["Spin–orbit coupling, which is left out, splits a partly filled f shell, and may change the gap and this spectrum markedly.", "The onsets share the error of HSE06's gap. We have no test on such magnets, and in our tests on 44 magnetic insulators of 3d metals HSE06 missed the measured gap by 0.7 eV on average.", "Coordinates of k are in the reciprocal axes of the conventional cell.", "The remaining notes are on the crystal's structure and ground state.", "r²SCAN leaves the 4f electron of trivalent Ce at the Fermi level, which can make an insulator a metal. A partly filled 4f shell has several states in r²SCAN, and a calculation can end in one that is up to 0.1 eV per atom above the lowest.", "r²SCAN+rVV10 can choose the wrong magnetic order, or give one to a crystal that really has none."], "caution": "Some of these results are doubtful; see the notes after them.", "structure": {"cell": {"a": 6.774, "b": 6.734, "c": 9.429, "beta": 108.85}, "sites": [["Cs", "2e", 0.2286, 0.25, 0.4395], ["Ce", "2e", 0.2722, 0.25, 0.9518], ["Ti", "2e", 0.7164, 0.25, 0.8297], ["S", "2e", 0.9177, 0.25, 0.6819], ["S", "2e", 0.9236, 0.25, 0.0673], ["S", "4f", 0.4908, 0.5059, 0.798]], "relaxed_in": "r²SCAN+rVV10", "starting_structure": "a calculated one from the Alexandria database"}, "values": {"refractive_index_at_long_wavelengths": 2.09, "electronic_permittivity": 4.35, "refractive_index_at_589_nm": 2.16, "refractive_index_at_589_nm_by_polarisation": {"nearly perpendicular to the ab plane": 2.1, "along b": 2.13, "at 3° from a": 2.24}, "birefringence_at_long_wavelengths": 0.108, "birefringence_at_589_nm": 0.135, "abbe_number": 21, "onset_of_direct_absorption_at_1_per_μm_eV": 3.19, "onset_above_band_gap_eV": 0.02, "onset_of_direct_absorption_at_10_per_μm_eV": 4.94, "direct_absorption_at_589_nm_per_μm": 0, "efficiency_of_an_ideal_solar_cell_0.5_μm_thick_by_direct_absorption_percent": 1.8}, "ground_state": {"method": "r²SCAN+rVV10", "program": "dft", "energy_above_hull_meV_per_atom": 26, "magnetic_order": "ferromagnetic", "kind_of_order_is_decided_in_this_method": false}, "notes_on_the_results": {"notes": ["Every transition is moved up by 2.31 eV, which makes the least direct gap 3.19 eV, as in HSE06. The band gap in HSE06 is 3.17 eV, and without phonons nothing is absorbed between the two.", "The transition across r²SCAN+rVV10's least direct gap, at a point near k = (0.15, 0.13, −0.07), is forbidden or nearly so: its Kane energy 2|p|²/m is under 0.01 eV. The first transition at that point whose mean Kane energy is 1 eV or more lies 2.24 eV higher.", "Some polarisation reaches 1 per μm at 3.19 eV, but from 3.46 to 3.67 eV none does, and only at 3.84 eV do they all. The first polarisation lies nearly perpendicular to the bc plane and the last at 4° from c, 88° apart. In between, the strongest absorption falls back to 0.00 per μm, at 3.56 eV.", "Up to 10 eV, the mean ε₂, smoothed by 0.1 eV, has peaks of 0.59 at 3.9 eV, 6.4 at 5.9 eV, 6.4 at 6.7 eV and 5.1 at 9.5 eV.", "Sunlight (AM1.5G) offers 1.1 mA/cm² above the band gap of 3.17 eV, of which a film 500 nm thick on a mirror, with no reflection at its front, absorbs 0.7. With only the radiative loss of a perfect absorber with that gap, a film's efficiency would be 1.8%. That is as uncertain as the absorption near the edge.", "The shift exceeds the gap that it corrects, so the strength of the absorption near the edge is uncertain. Where that absorption is strong, the index is uncertain too, even at long wavelengths. In a magnet one shift for all transitions is crude, and those within an ion's own shell, which colour many such crystals, are missing. r²SCAN+rVV10 misplaces the f levels of Ce, so the transitions from or to them are unreliable.", "A weaker band lies below the main absorption, and the onset at 1 per μm may be either's.", "The remaining notes are on the crystal's structure and ground state.", "The magnetic order is undecided, since the lowest states are too close to rank with confidence.", "Beside the open 4f shell of trivalent Ce, the gap in r²SCAN+rVV10 usually opens at the 4f levels, and one of this size was typically a third of HSE06's in our tests."]}, "run_times": {"this_property": ["HSE06 single point with band energies (14 atoms, 3×3×3 k-mesh, bands at 11 k-points, spin-polarised): 17 min on 16 vCPUs (Intel Xeon).", "r²SCAN+rVV10 single point with independent-particle optics, 2 runs (14 atoms, 96 k-points, spin-polarised): 2.8 min (1 k-point for the optics, 57 empty bands) and 19 min (106 empty bands, k·p interpolation between the k-points) on 16 vCPUs (Intel Xeon).", "Together these used 10 vCPU-hours."]}}